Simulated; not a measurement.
{"step": "AlH2(acac)* → AlH(acac)* + H*", "abbreviations": {"acac": "acetylacetonate, C5H7O2"}, "face": "Al₃Sc(111)", "about": "Part of a network of reactions for the thermal atomic layer deposition of Al3Sc on itself. The slab was cut from the crystal at rev-vdW-DF2's lattice (a = 4.094 Å), and is 7.3 Å thick, with its lowest 50% of atoms held and Al and Sc outermost. In rev-vdW-DF2 it had the lowest surface energy of 9 endings of 5 low-index faces that aren't polar, each in its smallest cell, at chemical potentials midway between those of the film's equilibria with its two neighbouring solids. In rev-vdW-DF2's tests of this slab with Cl, CO and an adatom, a finer k-mesh than the energies' moved an energy of adsorption by up to 0.03 eV (2.3%), a wider cell (where the site was the same) by 0.04 eV (2.8%), and more held layers by 0.11 eV (7.6%), where the percentages are of those energies' mean size.", "method": "Plane-wave PAW DFT in our DFT code. rev-vdW-DF2 made the structures and vibrations, from starts that learned potentials proposed, and r²SCAN+rVV10, optB88-vdW and RPBE are single points on those structures. optB88-vdW is close kin to rev-vdW-DF2, so their agreement shows little, and RPBE has no dispersion, so it binds large fragments too weakly. A star marks what is adsorbed. Each fragment is alone in its cell on a clean face, where a film that grows is crowded and rough. Energies are electronic, with no zero-point energy unless they say so. The slab is Al48Sc16, with its lowest 32 atoms held, in a cell of 1.16 nm² by 25 Å, with a dipole correction. Its k-mesh is 2×2 shifted for structures and 3×3 shifted for energies, which are extrapolated from a Gaussian smearing of 0.2 eV. Each energy had a search for lower electronic states. rev-vdW-DF2's also tested for a magnet, and the other methods have spin only where it found one. Wavenumbers are with the slab held still, so by the reduced mass the stretch of a bond to one of its atoms is too low, by up to about half where that atom is much the lighter. Reactants and products are each at their lowest found, and apart, from runs that aren't among those timed here. Free molecules and solids were relaxed in rev-vdW-DF2 too, in cells and meshes of their own, and each method has one cutoff for them and the slab. Atoms count as bonded within 1.22 times the sum of their covalent radii plus 0.1 Å, and hollows of different stacking aren't told apart.", "search": "The learned potential PET-MAD began 18 scans and 40 guesses with the bonds half made, and refined the lowest, which it also tried at 24 other places. Another learned potential climbed from 32 copies of the lowest tops. DFT tried 4 of the lowest paths, and a lower one may exist. Moves between sites and conformers are taken to be faster than the step. One calculator jumped between all these structures, which is the likely cause of any warning on its trajectory's energy.", "known_errors": ["Against 15 barriers of small molecules on Ru, Rh, Ir and NiAl, derived from measurements (three are those of functionals that match molecular beams, one of them RPBE), the mean absolute error was 0.41 eV (46% of the mean size) in rev-vdW-DF2, 0.50 (55%) in r²SCAN+rVV10, 0.35 (39%) in optB88-vdW and 0.16 (18%) in RPBE. On average rev-vdW-DF2 put the 7 from the gas 0.56 eV (77%) too low, the 5 splittings on the surface 0.29 eV (31%) too low and the 3 recombinations 0.28 eV (22%) too high. In rev-vdW-DF2, 29 differences between them of over 0.2 eV (0.87 on average) were 58% off, and 86% had the right sign. So rev-vdW-DF2 missed our pass mark (0.2 eV and 25%, with differences under 50% off and 85% right in sign). RPBE met it. Trends between faces are barely tested. No measured case had a halogen, a precursor or a large ligand, or was on Mo or a silicide.", "In all 26 whole reactions that were checked against tabulated enthalpies (of metal halides, carbonyls and RuO₄), all four methods put the way from the gaseous precursor to the film too far uphill, by a mean 1.6 to 1.9 eV a molecule (47% to 57% of the mean size). Their spread doesn't show this error, and how it's shared among the steps is unknown.", "A random 162 steps were searched again on PET-MAD alone, about three times as hard and from another seed. In rev-vdW-DF2 its top was over 0.1 eV lower (about 14% of a typical barrier) in 24, and that much higher in 11. Only 10 of the lower ones were converged saddles that lead to the products, and those were at most 0.5 eV lower.", "As a test of the program alone, VASP made r²SCAN+rVV10 single points on the same structures for 1099 steps of smaller fragments without spin. Its barriers differed from our DFT code's by a mean 0.004 eV (0.6% of their mean size), and by at most 0.03."], "outcome": "The top is a saddle that was converged on DFT's forces, with a negative curvature along its mode. DFT relaxations from its two sides gave the structures before and after it. Those could stop at 0.05 eV/Å, so either may be a shelf and no true minimum.", "top_above_the_reactants_eV": {"rev-vdW-DF2": 0.27, "r²SCAN+rVV10": 0.21, "optB88-vdW": 0.3, "RPBE": 0.05, "range": "0.25 eV, 120% of their mean size (0.09 eV without RPBE)"}, "top_above_the_free_molecule_eV": {"rev-vdW-DF2": -1.5, "r²SCAN+rVV10": -1.67, "optB88-vdW": -1.54, "RPBE": 0.16, "range": "1.83 eV, 150% of their mean size (0.17 eV without RPBE)", "signs": "differ, but only by RPBE's"}, "reaction_energy_eV": {"rev-vdW-DF2": -0.26, "r²SCAN+rVV10": -0.33, "optB88-vdW": -0.2, "RPBE": -1.15, "range": "0.95 eV, 196% of their mean size (0.13 eV without RPBE)", "signs": "agree"}, "rates": {"about": "By transition-state theory, at kT/h over the highest in free energy of the top and the two sides, with no tunnelling, diffusion or count of equivalent paths. Where two fragments meet, a constant is per site, and is to be multiplied by both coverages. The adsorbate's atoms vibrate harmonically on a rigid slab, with imaginary modes and those under 50 cm⁻¹ raised to that, which understates the entropy of what is loosely bound.", "°C": [200, 300, 400], "forward": {"rev-vdW-DF2_zero_point_change_to_the_top_eV": -0.04, "rev-vdW-DF2_prefactor_over_the_top_at_300_°C_per_s": "7.5e+12", "log10_rate_constant_per_s": {"rev-vdW-DF2": [10.4, 10.9, 11.2], "r²SCAN+rVV10": [11.0, 11.4, 11.6], "optB88-vdW": [10.1, 10.6, 11.0], "RPBE": [12.7, 12.8, 12.8], "range": [2.6, 2.2, 1.8], "range_without_RPBE": [0.9, 0.8, 0.6]}}, "backward": {"rev-vdW-DF2_zero_point_change_to_the_top_eV": -0.07, "rev-vdW-DF2_prefactor_over_the_top_at_300_°C_per_s": "1.9e+11", "log10_rate_constant_per_s": {"rev-vdW-DF2": [6.3, 7.2, 7.8], "r²SCAN+rVV10": [6.2, 7.1, 7.7], "optB88-vdW": [6.6, 7.5, 8.1], "RPBE": [-0.9, 1.3, 2.8], "range": [7.5, 6.2, 5.3], "range_without_RPBE": [0.4, 0.4, 0.4]}}, "from_the_gas": {"about": "Of an ideal gas that is trapped at every collision, and then either leaves or takes this step, on 15 sites a nm².", "collisions_per_site_and_s_at_10_Pa": [7100.0, 6500.0, 6000.0], "log10_chance_per_collision": {"rev-vdW-DF2": [0.0, 0.0, 0.0], "r²SCAN+rVV10": [0.0, 0.0, 0.0], "optB88-vdW": [0.0, 0.0, 0.0], "RPBE": [-8.0, -7.7, -7.5], "range": [8.0, 7.7, 7.5], "range_without_RPBE": [0.0, 0.0, 0.0]}}}, "in_rev-vdW-DF2": {"apart": {"AlH2(acac)*": "Al to 2 Al and 1 Sc; O to 1 Al (×2); C to 1 Al; C to 1 Al and 1 Sc; C to 1 Sc; H to 1 Sc (×2)", "AlH(acac)*": "Al to 1 Al and 1 Sc; H to 1 Sc", "H*": "H to 2 Al and 1 Sc"}, "along_the_path": {"before": {"eV_against_the_top_on_the_structures_mesh": -0.01, "parting_Al1–H16_Å": 1.78, "bonded": "Al to 1 Al and 1 Sc; C to 1 Al and 1 Sc; O to 1 Al and 1 Sc; C to 1 Sc; H to 1 Al"}, "top": {"eV_against_the_top_on_the_structures_mesh": 0.0, "parting_Al1–H16_Å": 1.96, "bonded": "Al to 1 Al and 1 Sc; C to 1 Al and 1 Sc; O to 1 Al and 1 Sc; C to 1 Sc; H to 1 Al and 1 Sc"}, "after": {"eV_against_the_top_on_the_structures_mesh": -0.09, "parting_Al1–H16_Å": 2.61, "bonded": "Al to 2 Al; C to 1 Al and 1 Sc; O to 1 Al and 1 Sc; C to 1 Sc; H to 2 Al and 1 Sc"}}, "at_the_top": {"bonds_to_the_slab_Å": {"Al1–Al(s)": [2.78], "Al1–Sc(s)": [3.28], "C6–Al(s)": [2.23], "C6–Sc(s)": [2.52], "O7–Al(s)": [1.92], "O7–Sc(s)": [2.38], "C8–Sc(s)": [2.53], "H16–Al(s)": [1.84], "H16–Sc(s)": [2.16]}, "own_bonds_Å": {"C2–C6": 1.53, "Al1–O7": 1.86, "C6–O7": 1.51, "C6–C8": 1.5, "C8–C10": 1.38, "C10–C11": 1.5, "Al1–O15": 1.77, "C10–O15": 1.33, "Al1–H16": 1.96, "Al1–H17": 1.58}, "bader_charge_e": -1.85, "bader_charges_e": {"Al1": 2.23, "C2": 0.02, "C6": -0.18, "O7": -1.45, "C8": -0.2, "C10": 0.61, "C11": 0.02, "O15": -1.34}, "work_function_eV": {"clean": 4.43, "with_it": 4.08}, "d_band_centre_of_the_bonded_atoms_when_clean_eV": 1.95, "largest_move_of_a_slab_atom_Å": 0.26, "wavenumbers_cm-1": "119i 62 86 111 129 157 172 188 213 224 261 268 315 349 401 446 464 489 513 567 590 652 699 718 768 851 891 940 984 1002 1013 1049 1126 1130 1188 1339 1347 1364 1410 1414 1419 1422 1523 1885 2900 2937 2967 2993 3002 3035 3042", "structure_Å": "Al1 0.00 0.00 2.34; C2 2.95 -2.18 2.91; H3 4.02 -2.24 3.17; H4 2.39 -1.94 3.82; H5 2.64 -3.18 2.54; C6 2.75 -1.09 1.86; O7 1.29 -1.04 1.48; C8 3.14 0.25 2.37; H9 4.22 0.45 2.37; C10 2.37 1.14 3.09; C11 2.94 2.41 3.65; H12 2.82 2.40 4.74; H13 2.37 3.27 3.27; H14 4.00 2.53 3.40; O15 1.09 0.94 3.38; H16 0.46 1.32 0.96; H17 -1.17 -0.63 3.19; Sc(s) 2.25 0.56 0.02; Al(s) -0.79 0.68 -0.24; Al(s) 3.80 -1.87 0.05; Al(s) 0.69 -2.01 -0.06"}}, "notes": ["In RPBE the reactant lies above the free molecule at this structure, so that method's rates here mean little.", "No barrier was sought between the gas and its adsorbed state."], "run_times": ["a search for a fragment's poses with the learned potential PET-MAD (81 atoms): 1,120 s on 16 vCPUs (Intel Xeon).", "a search for a step's saddles with the learned potential PET-MAD (81 atoms): 739 s on 16 vCPUs (Intel Xeon).", "rev-vdW-DF2 search for a saddle and its ends in our DFT code, with the learned potential PET-MAD choosing the steps, 2 runs (81 atoms): 253 to 502 s each on 16 vCPUs (Intel Xeon).", "rev-vdW-DF2 relaxation of a slab in our DFT code (64 atoms): 17 s on 16 vCPUs (AMD EPYC).", "rev-vdW-DF2 single point on a slab in our DFT code, with a search for lower electronic states, 3 runs (64 to 81 atoms): 14 to 565 s each on 16 vCPUs (AMD EPYC, Intel Xeon).", "r²SCAN+rVV10 single point on a slab in our DFT code, with a search for lower electronic states, 2 runs (64 to 81 atoms): 59 to 79 s each on 16 vCPUs (AMD EPYC).", "optB88-vdW single point on a slab in our DFT code, with a search for lower electronic states, 2 runs (64 to 81 atoms): 23 to 33 s each on 16 vCPUs (AMD EPYC).", "RPBE single point on a slab in our DFT code, with a search for lower electronic states, 2 runs (64 to 81 atoms): 12 to 47 s each on 16 vCPUs (AMD EPYC, Intel Xeon).", "searches for saddles and their ends with a learned potential, and not DFT (81 atoms): 9 s on one shared H100.", "rev-vdW-DF2 force constants of an adsorbate by finite differences in our DFT code, 3 runs (81 atoms): 295 to 462 s each on 16 vCPUs (AMD EPYC, Intel Xeon)."]}